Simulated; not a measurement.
{"formula": "CrMn2Ni", "space_group": "P4/mmm", "property": "plasma frequency and Fermi velocity", "method": {"name": "r²SCAN", "program": "The DFT code and BoltzTraP2 26.3.1", "known_error": "In our tests on 28 metals, its plasma frequencies missed the measured ones by 13% in the median and were mostly too high, most of all in the magnets Fe and FeSn, at 1.7 and 2.6 times the measured."}, "notes": ["BoltzTraP2 interpolated the bands from 354 irreducible k-points. The sums over the Fermi surface are at 300 K, without spin–orbit coupling. The plasma frequency is Drude's, unscreened. All electrons are taken to have one mean free path λ, which isn't calculated. Correlations that make electrons heavier are left out.", "These are the figures of the magnetic order that is given, and can change much with that order.", "The remaining notes are on the crystal's structure and ground state.", "r²SCAN can give a metal moments that are too large, or that the real one lacks, and can choose the wrong order.", "r²SCAN's large moments on Mn made several metals' volumes over 5% too large in our tests."], "structure": {"cell": {"a": 3.001, "c": 5.807}, "sites": [["Cr", "1a", 0, 0, 0], ["Mn", "2h", 0.5, 0.5, 0.259], ["Ni", "1b", 0, 0, 0.5]], "relaxed_in": "r²SCAN", "starting_structure": "a calculated one from the Alexandria database"}, "values": {"plasma_frequency_eV": 4.41, "rms_fermi_velocity_1e5_m_per_s": 4.54, "resistivity_times_mean_free_path_1e-16_ohm_m2": 12.4, "lowest_plasma_frequency_eV": 4.0, "highest_plasma_frequency_eV": 4.6, "resistivity_times_mean_free_path_along_best_axis_1e-16_ohm_m2": 10.9, "resistivity_times_mean_free_path_along_worst_axis_1e-16_ohm_m2": 16.9, "spin_polarisation_of_current_percent": 50}, "ground_state": {"method": "r²SCAN", "program": "dft", "energy_above_hull_meV_per_atom": 0, "magnetic_order": "ferrimagnetic"}, "notes_on_the_results": {"notes": ["The plasma frequency is 4.60 eV in the ab plane and 4.00 along c, with a root mean square of 4.41.", "The resistivity times λ is 10.9 × 10⁻¹⁶ Ω m² in the ab plane and 16.9 along c, with a harmonic mean of 12.4.", "The mean plasma frequency is 3.81 eV for the majority spin and 2.21 eV for the minority spin, which add in squares. In these sums the two spins have 0.21 and 0.26 states per eV and atom, with root-mean-square velocities of 5.82 and 3.08 × 10⁵ m/s. With one relaxation time, the current's spin polarisation is 50%, in favour of the majority spin."]}, "run_times": {"this_property": ["r²SCAN single point with band energies (4 atoms, 3,872 k-points, bands at 140 k-points, spin-polarised): 48 s on 4 vCPUs (Intel Xeon).", "r²SCAN single point with band energies, 2 runs (4 atoms, 3,872 k-points, spin-polarised): 17 s (bands at 354 k-points) and 17 s (bands at 320 k-points) on 16 vCPUs (Intel Xeon).", "BoltzTraP2, band interpolation and Boltzmann transport, 2 runs (4 atoms): 12 s (8 bands, 354 irreducible k-points) and 13 s (7 bands, 140 irreducible k-points) on 4 vCPUs (AMD EPYC).", "Together these used 14 vCPU-minutes."]}}